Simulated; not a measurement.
{"formula": "C2H8Cl3CuN", "space_group": "P-1", "property": "magnetic ground state among collinear orders", "method": {"name": "r²SCAN+rVV10", "program": "dft", "known_error": "On insulators without a U in our tests, it told rightly whether a magnet has a net moment or is an antiferromagnet in 124 of 135, missed measured ordered moments by 0.4 μB on average, and gave an order to 9 of 22 that really have none. Its competing phases and elements may have used any of our builds. Put on one zero, their energies agreed within 0.13 meV per atom in nine of ten, but about one magnetic run in fifty ended in another state."}, "notes": ["The moments are spins alone, and a site's is that within a sphere whose radius is about 0.4 of its atom's shortest bond.", "A label such as Cu1 counts that element's sites, in the structure's order.", "r²SCAN binds monovalent Cu in halides too weakly against divalent Cu and the metal, by 0.3 to 0.5 eV for each Cu atom in our tests against measurement. So it makes the real CuCl, CuBr and CuI unstable, and halides with less Cu too stable.", "Without a U, the gap in r²SCAN+rVV10 of a compound with moments on an open d shell can be several times too narrow."], "caution": "Some of these results are doubtful; see the notes after them.", "values": {"magnetic_order": "ferrimagnetic", "kind_of_order_is_decided_in_this_method": false, "net_moment_μB_per_formula_unit": 0.5, "magnetisation_T": 0.034, "site_moments_μB": {"Cu1": 0.57, "Cu2": [0.58, -0.58], "Cl1": 0.09, "Cl2": [0.08, -0.08], "Cl3": 0.1, "Cl5": 0.16, "Cl6": [0.08, -0.08]}, "list_of_orders": [{"order": "spins opposed in none of the Cu1–Cu1 pairs at 3.40 Å, all of the Cu2–Cu2 pairs at 3.43 Å, none of the Cu1–Cu2 pairs at 3.53 Å, all of the Cu2–Cu2 pairs at 6.62 Å and none at 6.86 Å", "energy_meV_per_magnetic_atom": -1.0}, {"order": "spins opposed in none of the Cu1–Cu1 pairs at 3.40 Å, all of the Cu2–Cu2 pairs at 3.43 Å, none of the Cu1–Cu2 pairs at 3.53 Å, none of the Cu2–Cu2 pairs at 6.62 Å and none at 6.86 Å", "energy_meV_per_magnetic_atom": -0.9}, {"order": "spins opposed in none of the Cu1–Cu1 pairs at 3.40 Å, none of the Cu2–Cu2 pairs at 3.43 Å, none of the Cu1–Cu2 pairs at 3.53 Å, all of the Cu2–Cu2 pairs at 6.62 Å and all at 6.86 Å", "energy_meV_per_magnetic_atom": -0.8}, {"order": "the ground state's order (spins opposed in none of the Cu1–Cu1 pairs at 3.40 Å, all of the Cu2–Cu2 pairs at 3.43 Å, half of the Cu1–Cu2 pairs at 3.53 Å, all of the Cu2–Cu2 pairs at 6.62 Å and all at 6.86 Å)", "energy_meV_per_magnetic_atom": -0.3}, {"order": "spins opposed in all of the Cu1–Cu1 pairs at 3.40 Å, all of the Cu2–Cu2 pairs at 3.43 Å, none of the Cu1–Cu2 pairs at 3.53 Å, all of the Cu2–Cu2 pairs at 6.62 Å and none at 6.86 Å", "energy_meV_per_magnetic_atom": 0.0}, {"order": "parallel spins", "energy_meV_per_magnetic_atom": 0}]}, "structure": {"cell": {"a": 8.259, "b": 9.473, "c": 10.366, "alpha": 74.65, "beta": 69.29, "gamma": 65.58}, "sites": [["N", "2i", 0.1244, 0.4925, 0.2339], ["N", "2i", 0.2028, 0.9712, 0.6734], ["H", "2i", 0.0109, 0.6669, 0.7142], ["H", "2i", 0.0174, 0.9157, 0.6177], ["H", "2i", 0.0156, 0.587, 0.207], ["H", "2i", 0.0525, 0.883, 0.3661], ["H", "2i", 0.0662, 0.0237, 0.2137], ["H", "2i", 0.1067, 0.4889, 0.338], ["H", "2i", 0.118, 0.3556, 0.1076], ["H", "2i", 0.1964, 0.0542, 0.7241], ["H", "2i", 0.226, 0.8006, 0.8489], ["H", "2i", 0.2362, 0.2479, 0.2385], ["H", "2i", 0.2786, 0.9899, 0.5717], ["H", "2i", 0.289, 0.6326, 0.1664], ["H", "2i", 0.3021, 0.7259, 0.6878], ["H", "2i", 0.3184, 0.5178, 0.0421], ["H", "2i", 0.4124, 0.4275, 0.1872], ["H", "2i", 0.44, 0.8059, 0.7252], ["Cu", "2i", 0.3525, 0.1437, 0.9137], ["Cu", "2i", 0.4198, 0.3462, 0.5716], ["C", "2i", 0.0113, -0.0033, 0.6781], ["C", "2i", 0.117, 0.3458, 0.2148], ["C", "2i", 0.2999, 0.8137, 0.7388], ["C", "2i", 0.2989, 0.5199, 0.1511], ["Cl", "2i", 0.0681, 0.1701, 0.9185], ["Cl", "2i", 0.197, 0.3064, 0.5243], ["Cl", "2i", 0.3018, 0.4021, 0.8271], ["Cl", "2i", 0.3094, 0.6073, 0.474], ["Cl", "2i", 0.4119, 0.8817, 0.0067], ["Cl", "2i", 0.4436, 0.9146, 0.3548]], "relaxed_in": "r²SCAN+rVV10", "starting_structure": "a calculated one from the Materials Project"}, "ground_state": {"method": "r²SCAN+rVV10", "program": "dft", "energy_above_hull_meV_per_atom": 60}, "notes_on_the_results": {"notes": ["By their coarse meshes of k-points, the list's energies can be several meV off.", "The magnetic order is undecided, since the lowest states are too close to rank with confidence. One of them has opposed spins and no net moment, and the values are for another. Spins are parallel out to 3.40 Å, and opposed in all of the Cu2–Cu2 pairs at 3.46 Å and in half of the Cu1–Cu2 pairs at 3.53 Å.", "No state is clearly lower than this one, of those found from 35 collinear starts. The list's distances and energies, per Cu, are from rougher runs with fewer k-points, on the structure relaxed from parallel spins. With the two compared states relaxed and with the full k-points, this state lies 0.6 meV per Cu below parallel spins. The gap depends on the order: in r²SCAN+rVV10 and on the same k-points, another state, with opposed spins and no net moment, has a gap that is 0.07 eV wider. In the rougher runs, an opposed order at +0.2 meV per Cu has a gap in r²SCAN+rVV10 that is 0.24 eV wider than parallel spins'. The list leaves out further states, from −0.7 up."]}}